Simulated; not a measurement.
{"formula": "NbMnPt6", "space_group": "P4/mmm", "property": "electric field gradients and quadrupole couplings", "method": {"name": "r²SCAN", "program": "dft", "known_error": "These runs use the DFT code's usual PAW data, as the ground state did."}, "notes": ["The gradients are for atoms at rest. Vzz is the tensor's principal value of largest size. A coupling is the size of eQVzz/h, for the isotope's tabulated quadrupole moment Q (Stone, IAEA, INDC(NDS)-0833, 2021). A site's number counts its element's sites in the structure's order.", "Spin–orbit coupling is left out, which can move the gradients at and beside Pt. In our tests it moved some heavy elements' by next to nothing, and Bi's in Bi₂Se₃ by over half.", "The gradients are those of the magnetic state, whose order, uneven filling of the orbitals or slight distortion can give a site a gradient or an asymmetry that the structure's symmetry forbids. Where it makes a site's atoms differ, the largest is given. An NQR line leaves out the hyperfine field of that order, which would split it.", "The remaining notes are on the crystal's structure and ground state.", "r²SCAN can give a metal moments that are too large, or that the real one lacks, and can choose the wrong order."], "caution": "Some of these results are doubtful; see the notes after them.", "structure": {"cell": {"a": 3.956, "c": 7.845}, "sites": [["Nb", "1a", 0, 0, 0], ["Mn", "1b", 0, 0, 0.5], ["Pt", "1c", 0.5, 0.5, 0], ["Pt", "1d", 0.5, 0.5, 0.5], ["Pt", "4i", 0, 0.5, 0.2469]], "relaxed_in": "r²SCAN", "starting_structure": "a calculated one from the Alexandria database"}, "values": {"sites": {"Nb": {"Vzz_1e21_V_per_m2": -0.13, "asymmetry": 0.0, "isotope": "93Nb", "quadrupole_coupling_size_MHz": 1.0, "highest_NQR_line_MHz": 0.167}, "Mn": {"Vzz_1e21_V_per_m2": 1.0, "asymmetry": 0.0, "isotope": "55Mn", "quadrupole_coupling_size_MHz": 7.96, "highest_NQR_line_MHz": 2.39}, "Pt1": {"Vzz_1e21_V_per_m2": -7.01, "asymmetry": 0.0, "Vzz_axis": "along c"}, "Pt2": {"Vzz_1e21_V_per_m2": -2.35, "asymmetry": 0.0, "Vzz_axis": "along c"}, "Pt3": {"Vzz_1e21_V_per_m2": -6.44, "asymmetry": 0.2, "Vzz_axis": "at right angles to c"}}}, "ground_state": {"method": "r²SCAN", "program": "dft", "energy_above_hull_meV_per_atom": 0, "magnetic_order": "ferromagnetic", "kind_of_order_is_decided_in_this_method": false}, "notes_on_the_results": {"notes": ["By Löwdin's projections in the DFT code, Pt1's d orbitals hold 8.93 electrons, and dxy + dx²−y² − (dxz + dyz)/2 − dz² is −0.04, with z along the axis of Vzz; Pt2's d orbitals hold 9.06 electrons, and dxy + dx²−y² − (dxz + dyz)/2 − dz² is +0.10, with z along the axis of Vzz; Pt3's d orbitals hold 8.97 electrons, and dxy + dx²−y² − (dxz + dyz)/2 − dz² is +0.02, with z along the axis of Vzz. These counts move charge from anions to cations, so they compare only between sites with like neighbours, and to about 0.03 electron. A positive imbalance makes Vzz more positive, but uneven p orbitals, which aren't counted, often outweigh it.", "The gradient at Pt1, Pt2 and Pt3 is what is left of large parts that cancel.", "At Nb and Mn, a coarser mesh of k-points may change the gradient by up to a quarter, or by 0.04 × 10²¹ V/m² where it is small.", "We haven't compared a gradient at Pt1, Pt2 and Pt3 with measurement, so the known error doesn't cover it.", "The remaining notes are on the crystal's structure and ground state.", "The magnetic order is undecided, since the lowest states are too close to rank with confidence."]}, "run_times": {"this_property": ["r²SCAN single point with electric field gradients (8 atoms, 3,150 k-points, spin-polarised): 46 s on 16 vCPUs (Intel Xeon).", "r²SCAN single point with electric field gradients on a coarser k-mesh as a check (8 atoms, 1,536 k-points, spin-polarised): 70 s on 4 vCPUs (Intel Xeon).", "r²SCAN single point (8 atoms, 800 k-points, spin-polarised): 83 s on 4 vCPUs (AMD EPYC).", "Together these used 22 vCPU-minutes."]}}